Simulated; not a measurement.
{"formula": "Mg2ZnMnO4", "space_group": "I-42m", "property": "altermagnetism and spin splitting", "method": {"name": "r²SCAN+U (U = 1.7 eV on Mn)", "program": "dft", "known_error": "Its classing of a given order agreed with a second analysis for all 137 antiferromagnets in our tests, so it is as sure as the calculated order and structure."}, "notes": ["The remaining notes are on the crystal's structure and ground state.", "In our tests on oxides of divalent Mn or Ni, the gap in r²SCAN with a U was mostly too narrow, by up to 1.8 eV.", "r²SCAN+U can choose the wrong magnetic order, or give one to a crystal that really has none."], "values": {"is_altermagnet": false, "largest_spin_moment_within_a_sphere_μB": 4.03}, "structure": {"cell": {"a": 4.617, "c": 9.164}, "sites": [["Mg", "4d", 0, 0.5, 0.25], ["Zn", "2a", 0, 0, 0], ["Mn", "2b", 0, 0, 0.5], ["O", "8i", 0.2429, 0.2429, 0.1294]], "relaxed_in": "r²SCAN+U (U = 1.7 eV on Mn)", "starting_structure": "a calculated one from the Alexandria database"}, "ground_state": {"method": "r²SCAN+U", "program": "dft", "energy_above_hull_meV_per_atom": 82, "magnetic_order": "antiferromagnetic"}, "notes_on_the_results": {"notes": ["In the calculated order, spins are opposed in all of the Mn–Mn pairs at 4.62 Å and in half at 5.63 Å. The real crystal's pattern can be another.", "It isn't an altermagnet, since a translation takes one spin's atoms to the other's, which makes the two spins' bands the same at every k-point. None of the orders that were searched is one."]}}